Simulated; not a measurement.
{"formula": "Y3O2N", "space_group": "Pnma", "property": "band gap", "method": {"name": "HSE06, without phonons or spin–orbit coupling", "program": "dft", "known_error": "In our tests HSE06 closed several narrow gaps, of up to 0.3 eV, and an optical one of 0.75 eV. A zero can also be false where the real crystal has a lower symmetry."}, "notes": ["The calculation keeps the crystal's symmetry, so it could miss a gap that needs orbitals or charges to order, or atoms to pair."], "structure": {"cell": {"a": 6.823, "b": 4.829, "c": 10.229}, "sites": [["Y", "4c", 0.1215, 0.25, 0.0806], ["Y", "4c", 0.1247, 0.25, 0.7508], ["Y", "4c", 0.1287, 0.25, 0.4193], ["O", "4c", 0.3752, 0.25, 0.2504], ["O", "4c", 0.3762, 0.25, 0.9168], ["N", "4c", 0.3725, 0.25, 0.5837]], "relaxed_in": "r²SCAN", "starting_structure": "a calculated one from the Alexandria database"}, "values": {"band_gap_eV": 0.0}, "ground_state": {"method": "r²SCAN", "program": "dft", "energy_above_hull_meV_per_atom": 94, "band_gap_eV": 0.0, "magnetic_order": "none"}, "run_times": {"this_property": ["HSE06 single point with band energies (24 atoms, 64 k-points, bands at 8 k-points): 98 s on 16 vCPUs (Intel Xeon)."]}}